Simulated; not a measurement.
{"formula": "NbCuAl", "space_group": "I4mm", "property": "relaxed structure and formation energy", "method": {"name": "r²SCAN", "program": "dft", "known_error": "On alloys and other crystals with few anions or none in our tests, it missed measured formation enthalpies by 0.05 eV per atom and volumes by 1.5% on average. Its competing phases and elements may have used any of our builds. Put on one zero, their energies agreed within 0.13 meV per atom in nine of ten, but about one magnetic run in fifty ended in another state."}, "notes": ["A learned potential took the relaxation's first steps, and DFT finished it. No distortion of lower symmetry was looked for, except any that an order of spins or orbitals brings, so the crystal may be unstable against one.", "The hull is built from a list of measured and predicted phases of these elements, in the same method. Most of those were relaxed by a learned potential and then loosely by DFT, which in a few left the potential's cell as it was.", "In our tests the cohesive energies of 22 transition metals missed by 0.4 eV per atom on average, and a compound carries its elements' errors in proportion.", "The states at the Fermi level are averaged over about 0.1 eV.", "The formation energy is relative to bcc Nb, fcc Cu and fcc Al."], "structure": {"cell": {"a": 2.882, "c": 10.606}, "sites": [["Nb", "2a", 0, 0, 0], ["Cu", "2a", 0, 0, 0.324], ["Al", "2a", 0, 0, 0.6866]], "relaxed_in": "r²SCAN", "before_relaxation": {"source": "a calculated one from the Alexandria database", "space_group": "I4mm", "cell": {"a": 2.905, "c": 10.682}, "sites": [["Nb", "2a", 0, 0, 0], ["Cu", "2a", 0, 0, 0.3236], ["Al", "2a", 0, 0, 0.6843]]}}, "values": {"formation_energy_eV_per_atom": -0.261, "energy_above_hull_meV_per_atom": 106, "cohesive_energy_eV_per_atom": 4.9, "band_gap_eV": 0.0, "states_at_fermi_level_per_eV_per_atom": 0.42, "unenhanced_sommerfeld_coefficient_mJ_per_K2_per_mol_of_atoms": 0.98, "density_g_per_cm3": 6.91, "volume_Å3_per_atom": 14.69, "magnetic_order": "none", "dimensions_of_bonding": 3, "is_polar": true, "nearest_neighbours_Å": {"Cu–Al": 2.51, "Nb–Cu": 2.76}, "neighbours": {"Nb": "4 Cu at 2.76 Å, 4 Al at 2.84 Å and 4 Nb at 2.88 Å [cuboctahedron]", "Cu": "4 Al at 2.51 Å, 4 Nb at 2.76 Å and 4 Cu at 2.88 Å [cuboctahedron]", "Al": "4 Cu at 2.51 Å, 4 Nb at 2.84 Å and 4 Al at 2.88 Å [cuboctahedron]"}, "lowest_mixture_of_other_formulas": [{"formula": "Nb2CuAl3", "space_group": "P6_3/mmc", "share_of_atoms": 0.5, "formation_energy_eV_per_atom": -0.482, "structure_is_from": "OQMD"}, {"formula": "Nb2Al", "space_group": "P4_2/mnm", "share_of_atoms": 0.25, "formation_energy_eV_per_atom": -0.349, "structure_is_from": "the Materials Project"}, {"formula": "Cu", "share_of_atoms": 0.25}], "energy_above_that_mixture_meV_per_atom": 67}, "notes_on_the_results": {"notes": ["The crystal lies 106 meV per atom above another structure of this formula, one from our own calculations in space group Cmcm. That structure has a formation energy of −0.367 eV per atom and 14.5 Å³ per atom, and is listed with 12 atoms in its primitive cell. On its own mesh of k-points, that structure's gap is zero in r²SCAN.", "No lower state came from starting with parallel spins. The first, coarse run had moments, which died in the relaxation."]}, "run_times": {"relaxation_and_ground_state": ["The learned potential PET-MAD, first guess at the structure, which DFT may not use (3 atoms): 15 s on 4 vCPUs (Intel Xeon).", "r²SCAN single point, 4 runs (3 atoms): from 7 s (800 k-points, light settings) to 10 s (800 k-points, spin-polarised, light settings) on 4 vCPUs (Intel Xeon), summing to 35 s.", "r²SCAN relaxation, 2 runs (3 atoms, 972 k-points, spin-polarised, 5 steps): 20 to 28 s each on 4 vCPUs (Intel Xeon).", "r²SCAN relaxation (3 atoms, 6,561 k-points, 6 steps): 24 s on 16 vCPUs (Intel Xeon).", "r²SCAN single point with band energies (3 atoms, 1,125 k-points, bands at 387 k-points): 18 s on 4 vCPUs (Intel Xeon).", "Together these used 14 vCPU-minutes."]}}